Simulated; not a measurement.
{"formula": "Ga2O3", "space_group": "C2/m", "property": "Seebeck coefficient against doping and temperature", "of": {"carriers": "holes"}, "method": {"name": "Boltzmann equation at a constant relaxation time, on HSE06's bands with spin–orbit coupling, as our own script fitted them to its levels and r²SCAN's", "program": "The DFT code and BoltzTraP2 26.3.1", "known_error": "In our only tests with gaps over 1 eV in r²SCAN, on three oxides and TiCoSb, whose gaps reach 2.2 eV, it fell short of all 14 measured coefficients, typically by a third."}, "notes": ["BoltzTraP2 interpolated the bands from 328 k-points that symmetry leaves distinct, and misses further points near the edges by about 2 meV.", "Each mass is that of one parabolic band with as many holes and the same conductivity or Seebeck coefficient.", "The values without an axis are for grains of all orientations side by side. In so low a symmetry the axes are the conductivity's principal ones, which are found anew at each doping and temperature.", "While one sign of carrier conducts, the coefficient depends on how the relaxation time changes with energy, and not on its length. The second set of values has scattering in proportion to the density of states, which in doped crystals missed measurements by more, nearly always falling short, and sometimes had the wrong sign.", "Doping only moves the Fermi level in the static crystal's bands, which is crude at 10²¹ per cm³. Phonon drag and polarons are left out, and whether the crystal can be so doped or so heated isn't calculated.", "The remaining notes are on the crystal's structure and ground state.", "The gap in r²SCAN is typically 20 to 30% too narrow, by our tests."], "caution": "Some of these results are doubtful; see the notes after them.", "structure": {"cell": {"a": 12.257, "b": 3.039, "c": 5.808, "beta": 103.8}, "sites": [["Ga", "4i", 0.0905, 0, 0.2948], ["Ga", "4i", 0.3413, 0, 0.1855], ["O", "4i", 0.1642, 0, 0.6091], ["O", "4i", 0.1733, 0, 0.0635], ["O", "4i", 0.4963, 0, 0.7562]], "relaxed_in": "r²SCAN", "starting_structure": "a measured one from the Crystallography Open Database"}, "values": {"net_doping_per_cm3": [1e+18, 1e+19, 1e+20, 1e+21], "seebeck_coefficient_microvolt_per_K": {"300 K": [752, 554, 356, 164], "600 K": [813, 615, 416, 219], "900 K": [846, 648, 449, 251]}, "seebeck_coefficient_with_scattering_by_density_of_states_microvolt_per_K": {"300 K": [700, 501, 306, 124], "600 K": [789, 591, 393, 202], "900 K": [834, 636, 438, 243]}, "seebeck_coefficient_by_axis_microvolt_per_K": {"best conducting": {"300 K": [758, 559, 361, 163], "600 K": [813, 614, 416, 218], "900 K": [844, 646, 448, 249]}, "second": {"300 K": [745, 546, 349, 159], "600 K": [805, 606, 408, 210], "900 K": [835, 637, 439, 240]}, "third": {"300 K": [749, 551, 355, 172], "600 K": [825, 627, 429, 233], "900 K": [863, 665, 466, 269]}}, "conductivity_over_relaxation_time_1e18_per_ohm_m_s": {"300 K": [0.0089, 0.089, 0.89, 8.6], "600 K": [0.0072, 0.072, 0.71, 6.8], "900 K": [0.006, 0.06, 0.6, 5.7]}, "conductivity_over_relaxation_time_by_axis_1e18_per_ohm_m_s": {"best conducting": {"300 K": [0.013, 0.13, 1.3, 13], "600 K": [0.011, 0.11, 1.1, 10], "900 K": [0.0091, 0.091, 0.9, 8.7]}, "second": {"300 K": [0.0084, 0.083, 0.83, 7.8], "600 K": [0.0064, 0.063, 0.63, 5.9], "900 K": [0.0051, 0.051, 0.5, 4.8]}, "third": {"300 K": [0.005, 0.05, 0.5, 4.7], "600 K": [0.0042, 0.042, 0.42, 4.1], "900 K": [0.0038, 0.038, 0.38, 3.7]}}, "fermi_level_below_the_valence_band_top_eV": {"300 K": [-0.16, -0.1, -0.04, 0.03], "600 K": [-0.38, -0.26, -0.14, -0.01], "900 K": [-0.61, -0.44, -0.26, -0.07]}, "conductivity_mass_in_electron_masses": {"300 K": [3.2, 3.2, 3.2, 3.3], "600 K": [3.9, 3.9, 3.9, 4.1], "900 K": [4.7, 4.7, 4.7, 4.9]}, "seebeck_mass_in_electron_masses": {"300 K": [7.4, 7.4, 7.4, 6.9], "600 K": [5.9, 5.9, 5.9, 5.6], "900 K": [5.1, 5.1, 5.1, 4.9]}, "highest_power_factor_over_relaxation_time_1e10_W_per_m_K2_s": {"300 K": 23, "600 K": 32, "900 K": 36}, "doping_at_that_power_factor_per_cm3": {"300 K": 9e+20, "600 K": 1e+21, "900 K": 1e+21}, "seebeck_coefficient_at_that_power_factor_microvolt_per_K": {"300 K": 170, "600 K": 219, "900 K": 251}, "gap_of_these_bands_eV": 4.18}, "ground_state": {"method": "r²SCAN", "program": "dft", "energy_above_hull_meV_per_atom": 0, "magnetic_order": "none"}, "notes_on_the_results": {"notes": ["The bands are r²SCAN's, corrected by a fit to HSE06's own levels at 59 k-points. Near the edges the fit misses a point that is left out of it by about 5 meV, on average.", "The bands have a gap of 4.18 eV, against a gap of 3.03 eV in r²SCAN with spin–orbit coupling.", "Within 0.3 eV of their top, the valence bands have maxima at a point near k = (1, 0.1, −0.5) (2 valleys), at Γ (one valley, 0.02 eV lower) and at Γ (one valley, 0.25 eV lower). Here k is in the reciprocal axes of the conventional cell. Valleys with a barrier of under 15 meV between them count as one.", "The highest power factor is sought among the dopings of 10¹⁷ to 10²¹ per cm³ that give the coefficient the carriers' own sign, and leave the Fermi level within 0.5 eV of the gap. At 600 and 900 K it is still rising at one of those limits."]}, "run_times": {"this_property": ["r²SCAN+SOC single point with band energies, 5 runs (10 atoms, 96 k-points): from 24 s (bands at 54 k-points) to 63 s (bands at 119 k-points) on 16 vCPUs, summing to 3.4 min.", "Gaussian-process model of a hybrid's correction to the bands, 3 runs: 2 s each on 4 vCPUs, summing to 6 s.", "HSE06+SOC single point with band energies, 2 runs (10 atoms, 36 k-points, light settings): 6.7 min (bands at 20 k-points) and 9.9 min (bands at 26 k-points) on 16 vCPUs (AMD EPYC).", "BoltzTraP2, band interpolation and Boltzmann transport (10 atoms, 8 bands, 328 irreducible k-points): 7 s on 4 vCPUs (AMD EPYC).", "BoltzTraP2, band interpolation and search for valleys (10 atoms, 8 bands, 328 irreducible k-points): 4 s on 4 vCPUs (AMD EPYC).", "Together these used 5.4 vCPU-hours."]}}